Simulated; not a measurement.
{"formula": "Sc6Bi5Sb", "space_group": "C2/m", "property": "relaxed structure and formation energy", "method": {"name": "r²SCAN+rVV10", "program": "our DFT code"}, "notes": ["A learned potential took the relaxation's first steps, and DFT finished it. No distortion of lower symmetry was looked for, except any that an order of spins or orbitals brings, so the crystal may be unstable against one.", "The values with spin–orbit coupling rest on a further run, with no atom moved. All the others leave it out. In our tests on six compounds, our DFT code and VASP differed by 0.01 eV per atom on average in the coupling's effect on the formation energy.", "The hull is built from a list of measured and predicted phases of these elements, in the same method. Most of those were relaxed by a learned potential and then loosely by DFT, which in a few left the potential's cell as it was.", "In our tests the cohesive energies of 22 transition metals missed by 0.4 eV per atom on average, and a compound carries its elements' errors in proportion.", "Without spin–orbit coupling, which lowers free atoms of Tl, Pb, Bi and Po, the cohesive energy is too high.", "The states at the Fermi level are averaged over about 0.1 eV.", "A label such as Sc1 counts that element's sites, in the structure's order.", "The formation energy is relative to hcp Sc (ferromagnetic in r²SCAN+rVV10, unlike the real metal; the moments lower that metal by about 40 meV per Sc atom), rhombohedral Bi and rhombohedral Sb.", "Our list of phases has no other structure of this formula, so none was compared."], "structure": {"cell": {"a": 7.302, "b": 12.642, "c": 7.307, "beta": 109.45}, "sites": [["Sc", "4i", 0.2541, 0, 0.749], ["Sc", "8j", 0.2468, 0.3354, 0.7471], ["Bi", "2a", 0, 0, 0], ["Bi", "4g", 0, 0.3317, 0], ["Bi", "4h", 0, 0.1663, 0.5], ["Sb", "2d", 0, 0.5, 0.5]], "relaxed_in": "r²SCAN+rVV10", "before_relaxation": {"source": "a calculated one from the Alexandria database", "space_group": "C2/m", "cell": {"a": 7.356, "b": 12.748, "c": 7.362, "beta": 109.47}, "sites": [["Sc", "4i", 0.2552, 0, 0.7491], ["Sc", "8j", 0.246, 0.3358, 0.7464], ["Bi", "2a", 0, 0, 0], ["Bi", "4g", 0, 0.3311, 0], ["Bi", "4h", 0, 0.1661, 0.5], ["Sb", "2d", 0, 0.5, 0.5]]}}, "values": {"formation_energy_eV_per_atom": -0.903, "energy_above_hull_meV_per_atom": 7, "cohesive_energy_eV_per_atom": 4.3, "band_gap_eV": 0.0, "states_at_fermi_level_per_eV_per_atom": 0.15, "unenhanced_sommerfeld_coefficient_mJ_per_K2_per_mol_of_atoms": 0.36, "density_g_per_cm3": 7.5, "volume_Å3_per_atom": 26.5, "magnetic_order": "none", "formation_energy_with_spin_orbit_eV_per_atom": -0.888, "band_gap_with_spin_orbit_eV": 0.0, "states_at_fermi_level_with_spin_orbit_per_eV_per_atom": 0.18, "dimensions_of_bonding": 3, "is_polar": false, "nearest_neighbours_Å": {"Sc–Sb": 2.94, "Sc–Bi": 2.98}, "neighbours": {"Sc1": "1 Sb at 2.95 Å and 5 Bi (4 at 2.99 and 1 at 3.01 Å)", "Sc2": "1 Sb at 2.94 Å and 5 Bi (3 at 2.98, 1 at 2.99 and 1 at 3.00 Å)", "Bi1": "6 Sc (4 at 2.98 and 2 at 3.01 Å) [octahedron]", "Bi2": "6 Sc (2 at 2.98, 2 at 2.99 and 2 at 3.00 Å) [octahedron]", "Bi3": "6 Sc (2 at 2.98 and 4 at 2.99 Å) [octahedron]", "Sb": "6 Sc (4 at 2.94 and 2 at 2.95 Å) [octahedron]"}, "lowest_mixture_of_other_formulas": [{"formula": "ScBi", "space_group": "P6_3/mmc", "share_of_atoms": 0.667, "formation_energy_eV_per_atom": -0.864, "structure_is_from": "our own calculations"}, {"formula": "Sc2BiSb", "space_group": "P6_3/mmc", "share_of_atoms": 0.333, "formation_energy_eV_per_atom": -1.001, "structure_is_by_analogy": true}], "energy_above_that_mixture_meV_per_atom": 7}, "notes_on_the_results": {"notes": ["The relaxed crystal is itself among the listed phases, one from Alexandria.", "No lower state came from starting with parallel spins."], "on_the_method": {"known_error": "On compounds with a large volume per atom in our tests, it missed measured formation enthalpies by 0.06 eV per atom and volumes by 1.7% on average. Its competing phases and elements may have used any of our builds. Put on one zero, their energies agreed within 0.13 meV per atom in nine of ten, but about one magnetic run in fifty ended in another state."}}, "run_times": {"relaxation_and_ground_state": ["The learned potential PET-MAD, first guess at the structure, which DFT may not use (12 atoms): 11 s on 4 vCPUs (Intel Xeon).", "Our DFT code, r²SCAN+rVV10 single point, 2 runs (12 atoms): 10 s (96 k-points, light settings) and 19 s (30 k-points, spin-polarised) on 4 vCPUs (AMD EPYC).", "Our DFT code, r²SCAN+rVV10 single point, 3 runs (12 atoms): from 10 s (96 k-points, spin-polarised, light settings) to 17 s (288 k-points) on 16 vCPUs (AMD EPYC), summing to 37 s.", "Our DFT code, r²SCAN+rVV10 relaxation (12 atoms, 5×5×5 k-mesh, 5 steps): 13 s on 16 vCPUs (AMD EPYC).", "Our DFT code, r²SCAN+rVV10 single point with band energies (12 atoms, 160 k-points, bands at 241 k-points): 23 s on 16 vCPUs (AMD EPYC).", "Our DFT code, r²SCAN+rVV10 single point with density of states (12 atoms, 63 k-points, 504-point k-mesh for the density of states): 16 s on 16 vCPUs (AMD EPYC).", "Our DFT code, r²SCAN+rVV10+SOC single point with density of states (12 atoms, 63 k-points, 504-point k-mesh for the density of states): 54 s on 16 vCPUs (AMD EPYC).", "Together these used 41 vCPU-minutes."]}}